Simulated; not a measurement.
{"formula": "K2Hg3Sn2S8", "space_group": "Aea2", "property": "relaxed structure and ground state", "method": {"name": "PBEsol", "program": "dft", "in_general": "The crystal is relaxed with density functional theory in a plane-wave PAW code, using PBEsol, a GGA functional, with spin. DFT starts from a learned potential's guess (PET-MAD or PET-OMat) where that lies near the starting structure, and from the starting structure too where the guess goes far. A few collinear magnetic orders are tried wherever a moment survives, and the relaxation keeps the starting symmetry unless such an order lowers it. All this is at 0 K, for perfectly ordered crystals, without zero-point energy, spin–orbit coupling, a Hubbard U or long-range dispersion forces."}, "structure": {"cell": {"a": 19.585, "b": 9.868, "c": 8.511}, "sites": [["K", "8b", 0.1185, 0.2095, 0], ["Hg", "4a", 0, 0, 0.3511], ["Hg", "8b", 0.2462, 0.4626, 0.1951], ["Sn", "8b", 0.1339, 0.2154, 0.505], ["S", "8b", 0.0302, 0.23, 0.3474], ["S", "8b", 0.1258, 0.0116, 0.6612], ["S", "8b", 0.1323, 0.4185, 0.6643], ["S", "8b", 0.2332, 0.214, 0.3476]], "relaxed_in": "PBEsol", "starting_structure": "a measured one from the Crystallography Open Database", "before_relaxation": {"space_group": "Aea2", "cell": {"a": 19.563, "b": 9.853, "c": 8.467}, "sites": [["K", "8b", 0.1163, 0.2066, 0], ["Hg", "4a", 0, 0, 0.3543], ["Hg", "8b", 0.2452, 0.4607, 0.1953], ["Sn", "8b", 0.1332, 0.215, 0.5071], ["S", "8b", 0.0308, 0.2302, 0.3483], ["S", "8b", 0.125, 0.0108, 0.6609], ["S", "8b", 0.1328, 0.4167, 0.665], ["S", "8b", 0.233, 0.2126, 0.3537]]}}, "values": {"volume_Å3_per_atom": 27.41, "density_g_per_cm3": 4.74, "formation_energy_eV_per_atom": -0.543, "band_gap_eV": 1.29, "least_direct_gap_eV": 1.89, "magnetic_order": "none"}, "measured": ["Measured at an unlisted temperature: a = 19.563 Å, b = 9.853 Å and c = 8.467 Å (Liao et al., Journal of the American Chemical Society, 2003; COD 4114010). The relaxed volume is 0.8% larger. In the measured cell, the relaxed fractional coordinates put every atom within 0.06 Å of its measured place."], "notes_on_the_results": {"notes": ["Relaxed K₂Hg₃Sn₂S₈: space group Aea2, 30 atoms in the primitive cell, 27.41 Å³ per atom, 4.74 g/cm³", "Neighbours: K has 8 S at 3.18 to 3.71 Å [KS₈ triangular dodecahedron]. Hg1 has 4 S (2 at 2.35 and 2 at 3.15 Å, the nearest two 178° apart) [HgS₄, with angles of 87, 92, 119 and 178°; 2 more S at 3.61 Å]. Hg2 has 4 S (2 at 2.42 to 2.43 and 2 at 2.79 to 2.83 Å, the nearest two 167° apart) [HgS₄, with angles of 89 to 167°]. Sn has 4 S (1 at 2.36, 2 at 2.42 and 1 at 2.44 Å) [SnS₄ tetrahedron, angles 104 to 112°]. S1 and S2 have 1 Hg at 2.35 to 2.42 Å, 1 Sn at 2.42 to 2.44 Å (Hg–S–Sn 98 to 100°) and 2 K at 3.24 to 3.49 Å. S3 has 1 Sn at 2.42 Å, 2 Hg at 2.43 and 3.15 Å and 2 K at 3.21 and 3.53 Å. S4 has 1 Sn at 2.36 Å, 2 Hg at 2.79 and 2.83 Å and 2 K at 3.18 and 3.71 Å. The shortest Hg–Sn distance is 3.62 Å and K–Hg 3.90 Å.", "Formation energy: −0.543 eV per atom, from bcc K (space group Im-3m), solid Hg (space group R-3m), white Sn (space group I4_1/amd; PBEsol puts this form 26 meV per atom lower than grey Sn) and orthorhombic S₈ (space group Fddd).", "Magnetism: no moments survive from a start with parallel spins.", "Band gap (PBEsol): 1.29 eV, indirect, from the zone-boundary point k = (0, 1, 0) to Γ. The least direct gap is 1.89 eV, at Γ. Here k is in the reciprocal axes of the conventional cell."]}, "run_times": {"this_calculation": ["PBEsol single point, 2 runs (30 atoms): 78 s (50 k-points) and 93 s (16 k-points, spin-polarised) on 4 vCPUs (AMD EPYC).", "PBEsol relaxation (30 atoms, 16 k-points, 6 steps): 43 s on 16 vCPUs (AMD EPYC).", "PBEsol single point with band energies (30 atoms, 16 k-points, bands at 35 k-points): 63 s on 16 vCPUs (Intel Xeon).", "PBEsol single point with band energies (30 atoms, 16 k-points, bands at 8 k-points): 33 s on 4 vCPUs (AMD EPYC).", "Together these used 42 vCPU-minutes."]}}